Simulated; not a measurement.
{"material": "amorphous Zr₁O₁.₄₅N₀.₃₆ on 4H-SiC", "family": "amorphous insulators on GaN and silicon carbide", "design": {"channel": "4H-SiC", "host": "Zr", "guest": null, "share": 0.5, "nitrogen": 0.2}, "what": "one periodic stack of amorphous Zr₁O₁.₄₅N₀.₃₆ and 4H-SiC(0001), with two interfaces", "formula": "Zr34C120H24N14O59Si120", "method": "Quenched from the melt with the learned potential PET-MAD, and partly relaxed in r²SCAN with the channel's inner planes held. The barriers use this stack's line-up, HSE06 edges for the channel, and dielectric-dependent PBE0 edges for the vibrating glass. The channel is two mirrored halves, whose backs are capped with hydrogen and face each other across a gap.", "check_against_measurements": {"summary": "Barriers for holes were compared with 18 photoemission values from three groups, mostly of simple oxides on GaN. A change of insulator within one group's values was 0.63 eV off, against 1.03 eV for predicting no change, but among the metal oxides alone it was hardly better than predicting no change. Barriers for electrons failed the same check (1.6 eV off, no better than no change), and oxynitrides, the interface's own dipole and the other properties are unchecked.", "properties": {"barrier for holes": {"bar": "missed, with an error in a change of 0.63 eV, where 0.5 was allowed and predicting no change gives 1.03", "least_change_taken_as_resolved": "0.65 eV"}}, "failed": {"barrier for electrons": "an error in a change of 1.63 eV, against a bar of 0.50 and 1.60 for predicting no change"}}, "known_limit": "Against 12 measured cases on GaN and SiC, ten of this method's conduction edges were within about 0.8 eV, as often high as low. MgO's was about 3 eV too low, and that of an oxide of Al and Ti 1.5 eV too high. So a change in the barrier for electrons between insulators was no better than predicting none.", "caveats": ["By our own rule, a cell is partly crystallised if its cations' strongest Bragg peak is over half a perfect crystal's. Glassy ones have 0.15 to 0.4 of it, and some lie between.", "The hybrid's gaps of these glasses can miss those of real films by about 2 eV either way. Silica's is 9.9 eV against a measured 8.9 (Afanas'ev and Stesmans, 2000), and MgO's barriers on GaN are 2.3 eV for holes and 0.1 for electrons, against a measured 1.2 and 2.8 (Supardan and colleagues, 2019)."], "quench_ps": 13.8, "partly_crystallised": false, "strongest_bragg_peak_of_the_cations": 0.304, "barriers_ev": {"electrons": -0.072, "holes": 1.074}, "r2scan_gap_at_one_k_point_ev": 1.999, "largest_force_left_ev_angstrom": 0.101, "structure_from_learned_potential": {"lattice_angstrom": [[9.228, 5.328, 0.0], [-9.228, 5.328, 0.0], [0.0, 0.0, 44.084]], "sites_fractional": [["Si", 0.0035, 0.5026, 0.6224], ["Si", 0.1707, 0.8351, 0.6208], ["Si", 0.0026, 0.0025, 0.6222], ["Si", 0.1689, 0.3352, 0.6235], ["Si", 0.3347, 0.6675, 0.6205], ["Si", 0.3344, 0.1681, 0.6226], ["Si", 0.5029, 0.5009, 0.6221], ["Si", 0.666, 0.8323, 0.6236], ["Si", 0.5034, 0.0048, 0.6206], ["Si", 0.6676, 0.3335, 0.6222], ["Si", 0.8351, 0.669, 0.6216], ["Si", 0.8354, 0.1685, 0.6217], ["C", 0.1686, 0.6681, 0.6069], ["C", 0.3356, 0.0031, 0.6074], ["C", 0.1681, 0.1682, 0.6084], ["C", 0.3354, 0.5005, 0.6079], ["C", 0.5022, 0.8356, 0.6078], ["C", 0.5006, 0.3335, 0.6078], ["C", 0.6684, 0.6684, 0.6077], ["C", 0.834, 0.9993, 0.6084], ["C", 0.6699, 0.1693, 0.6071], ["C", 0.8351, 0.5017, 0.6086], ["C", 0.0022, 0.8356, 0.6078], ["C", 0.0024, 0.335, 0.6081], ["Si", 0.1668, 0.6666, 0.5643], ["Si", 0.3337, 0.0008, 0.5645], ["Si", 0.1668, 0.167, 0.565], ["Si", 0.3334, 0.4996, 0.5648], ["Si", 0.5007, 0.8337, 0.5647], ["Si", 0.4998, 0.3332, 0.5649], ["Si", 0.6669, 0.6672, 0.5648], ["Si", 0.8333, 0.9995, 0.565], ["Si", 0.6674, 0.1673, 0.5644], ["Si", 0.8335, 0.5001, 0.565], ["Si", 0.0001, 0.8339, 0.5646], ["Si", 0.0005, 0.3336, 0.565], ["C", 0.1667, 0.5, 0.5504], ["C", 0.3333, 0.8333, 0.5504], ["C", 0.1667, 1.0, 0.5504], ["C", 0.3333, 0.3333, 0.5504], ["C", 0.5, 0.6667, 0.5504], ["C", 0.5, 0.1667, 0.5504], ["C", 0.6667, 0.5, 0.5504], ["C", 0.8333, 0.8333, 0.5504], ["C", 0.6667, 1.0, 0.5504], ["C", 0.8333, 0.3333, 0.5504], ["C", 0.0, 0.6667, 0.5504], ["C", 0.0, 0.1667, 0.5504], ["Si", 0.1667, 0.5, 0.5074], ["Si", 0.3333, 0.8333, 0.5074], ["Si", 0.1667, 1.0, 0.5074], ["Si", 0.3333, 0.3333, 0.5074], ["Si", 0.5, 0.6667, 0.5074], ["Si", 0.5, 0.1667, 0.5074], ["Si", 0.6667, 0.5, 0.5074], ["Si", 0.8333, 0.8333, 0.5074], ["Si", 0.6667, 1.0, 0.5074], ["Si", 0.8333, 0.3333, 0.5074], ["Si", 0.0, 0.6667, 0.5074], ["Si", 0.0, 0.1667, 0.5074], ["C", 0.1667, 0.6667, 0.4931], ["C", 0.3333, 0.0, 0.4931], ["C", 0.1667, 0.1667, 0.4931], ["C", 0.3333, 0.5, 0.4931], ["C", 0.5, 0.8333, 0.4931], ["C", 0.5, 0.3333, 0.4931], ["C", 0.6667, 0.6667, 0.4931], ["C", 0.8333, 0.0, 0.4931], ["C", 0.6667, 0.1667, 0.4931], ["C", 0.8333, 0.5, 0.4931], ["C", 0.0, 0.8333, 0.4931], ["C", 0.0, 0.3333, 0.4931], ["Si", 0.1667, 0.6667, 0.4503], ["Si", 0.3333, 0.0, 0.4503], ["Si", 0.1667, 0.1667, 0.4503], ["Si", 0.3333, 0.5, 0.4503], ["Si", 0.5, 0.8333, 0.4503], ["Si", 0.5, 0.3333, 0.4503], ["Si", 0.6667, 0.6667, 0.4503], ["Si", 0.8333, 0.0, 0.4503], ["Si", 0.6667, 0.1667, 0.4503], ["Si", 0.8333, 0.5, 0.4503], ["Si", 0.0, 0.8333, 0.4503], ["Si", 0.0, 0.3333, 0.4503], ["C", 1.0, 0.5, 0.4361], ["C", 0.1667, 0.8333, 0.4361], ["C", 0.0, 0.0, 0.4361], ["C", 0.1667, 0.3333, 0.4361], ["C", 0.3333, 0.6667, 0.4361], ["C", 0.3333, 0.1667, 0.4361], ["C", 0.5, 0.5, 0.4361], ["C", 0.6667, 0.8333, 0.4361], ["C", 0.5, 1.0, 0.4361], ["C", 0.6667, 0.3333, 0.4361], ["C", 0.8333, 0.6667, 0.4361], ["C", 0.8333, 0.1667, 0.4361], ["Si", 1.0, 0.5, 0.3932], ["Si", 0.1667, 0.8333, 0.3932], ["Si", 0.0, 0.0, 0.3932], ["Si", 0.1667, 0.3333, 0.3932], ["Si", 0.3333, 0.6667, 0.3932], ["Si", 0.3333, 0.1667, 0.3932], ["Si", 0.5, 0.5, 0.3932], ["Si", 0.6667, 0.8333, 0.3932], ["Si", 0.5, 1.0, 0.3932], ["Si", 0.6667, 0.3333, 0.3932], ["Si", 0.8333, 0.6667, 0.3932], ["Si", 0.8333, 0.1667, 0.3932], ["C", 0.1667, 0.6667, 0.3789], ["C", 0.3333, 0.0, 0.3789], ["C", 0.1667, 0.1667, 0.3789], ["C", 0.3333, 0.5, 0.3789], ["C", 0.5, 0.8333, 0.3789], ["C", 0.5, 0.3333, 0.3789], ["C", 0.6667, 0.6667, 0.3789], ["C", 0.8333, 0.0, 0.3789], ["C", 0.6667, 0.1667, 0.3789], ["C", 0.8333, 0.5, 0.3789], ["C", 0.0, 0.8333, 0.3789], ["C", 0.0, 0.3333, 0.3789], ["H", 0.1667, 0.6667, 0.3546], ["H", 0.3333, 0.0, 0.3546], ["H", 0.1667, 0.1667, 0.3546], ["H", 0.3333, 0.5, 0.3546], ["H", 0.5, 0.8333, 0.3546], ["H", 0.5, 0.3333, 0.3546], ["H", 0.6667, 0.6667, 0.3546], ["H", 0.8333, 0.0, 0.3546], ["H", 0.6667, 0.1667, 0.3546], ["H", 0.8333, 0.5, 0.3546], ["H", 0.0, 0.8333, 0.3546], ["H", 0.0, 0.3333, 0.3546], ["Si", 0.9956, 0.4991, 0.999], ["Si", 0.1672, 0.8359, 0.0077], ["Si", 0.0016, 0.0067, 0.9994], ["Si", 0.1688, 0.3399, 0.9986], ["Si", 0.3362, 0.6713, 0.0003], ["Si", 0.3355, 0.1763, 0.9977], ["Si", 0.5016, 0.5037, 0.9998], ["Si", 0.6694, 0.8337, 0.9986], ["Si", 0.5024, 0.9998, 0.9988], ["Si", 0.6652, 0.3353, 1.0], ["Si", 0.8336, 0.6653, 0.0005], ["Si", 0.8299, 0.168, 0.9977], ["C", 0.1648, 0.6669, 0.0141], ["C", 0.3351, 0.0048, 0.0122], ["C", 0.168, 0.1711, 0.0133], ["C", 0.3342, 0.5039, 0.0142], ["C", 0.5026, 0.8351, 0.014], ["C", 0.5, 0.3358, 0.0143], ["C", 0.6691, 0.6685, 0.0142], ["C", 0.8341, 0.0031, 0.0135], ["C", 0.6651, 0.1676, 0.0138], ["C", 0.8334, 0.5007, 0.0145], ["C", 0.0002, 0.8372, 0.014], ["C", 0.9987, 0.3346, 0.0132], ["Si", 0.166, 0.6656, 0.0578], ["Si", 0.3346, 0.002, 0.0572], ["Si", 0.1669, 0.1682, 0.0565], ["Si", 0.3337, 0.5005, 0.0569], ["Si", 0.5014, 0.8337, 0.0568], ["Si", 0.4998, 0.3339, 0.0569], ["Si", 0.6666, 0.6667, 0.0569], ["Si", 0.8334, 0.0012, 0.0565], ["Si", 0.6669, 0.1666, 0.0566], ["Si", 0.8328, 0.4994, 0.0571], ["Si", 0.9993, 0.8342, 0.0579], ["Si", 0.9993, 0.3329, 0.0564], ["C", 0.1667, 0.5, 0.0713], ["C", 0.3333, 0.8333, 0.0713], ["C", 0.1667, 1.0, 0.0713], ["C", 0.3333, 0.3333, 0.0713], ["C", 0.5, 0.6667, 0.0713], ["C", 0.5, 0.1667, 0.0713], ["C", 0.6667, 0.5, 0.0713], ["C", 0.8333, 0.8333, 0.0713], ["C", 0.6667, 1.0, 0.0713], ["C", 0.8333, 0.3333, 0.0713], ["C", 0.0, 0.6667, 0.0713], ["C", 0.0, 0.1667, 0.0713], ["Si", 0.1667, 0.5, 0.1142], ["Si", 0.3333, 0.8333, 0.1142], ["Si", 0.1667, 1.0, 0.1142], ["Si", 0.3333, 0.3333, 0.1142], ["Si", 0.5, 0.6667, 0.1142], ["Si", 0.5, 0.1667, 0.1142], ["Si", 0.6667, 0.5, 0.1142], ["Si", 0.8333, 0.8333, 0.1142], ["Si", 0.6667, 1.0, 0.1142], ["Si", 0.8333, 0.3333, 0.1142], ["Si", 0.0, 0.6667, 0.1142], ["Si", 0.0, 0.1667, 0.1142], ["C", 0.1667, 0.6667, 0.1285], ["C", 0.3333, 0.0, 0.1285], ["C", 0.1667, 0.1667, 0.1285], ["C", 0.3333, 0.5, 0.1285], ["C", 0.5, 0.8333, 0.1285], ["C", 0.5, 0.3333, 0.1285], ["C", 0.6667, 0.6667, 0.1285], ["C", 0.8333, 0.0, 0.1285], ["C", 0.6667, 0.1667, 0.1285], ["C", 0.8333, 0.5, 0.1285], ["C", 0.0, 0.8333, 0.1285], ["C", 0.0, 0.3333, 0.1285], ["Si", 0.1667, 0.6667, 0.1714], ["Si", 0.3333, 0.0, 0.1714], ["Si", 0.1667, 0.1667, 0.1714], ["Si", 0.3333, 0.5, 0.1714], ["Si", 0.5, 0.8333, 0.1714], ["Si", 0.5, 0.3333, 0.1714], ["Si", 0.6667, 0.6667, 0.1714], ["Si", 0.8333, 0.0, 0.1714], ["Si", 0.6667, 0.1667, 0.1714], ["Si", 0.8333, 0.5, 0.1714], ["Si", 0.0, 0.8333, 0.1714], ["Si", 0.0, 0.3333, 0.1714], ["C", 1.0, 0.5, 0.1855], ["C", 0.1667, 0.8333, 0.1855], ["C", 0.0, 0.0, 0.1855], ["C", 0.1667, 0.3333, 0.1855], ["C", 0.3333, 0.6667, 0.1855], ["C", 0.3333, 0.1667, 0.1855], ["C", 0.5, 0.5, 0.1855], ["C", 0.6667, 0.8333, 0.1855], ["C", 0.5, 1.0, 0.1855], ["C", 0.6667, 0.3333, 0.1855], ["C", 0.8333, 0.6667, 0.1855], ["C", 0.8333, 0.1667, 0.1855], ["Si", 1.0, 0.5, 0.2285], ["Si", 0.1667, 0.8333, 0.2285], ["Si", 0.0, 0.0, 0.2285], ["Si", 0.1667, 0.3333, 0.2285], ["Si", 0.3333, 0.6667, 0.2285], ["Si", 0.3333, 0.1667, 0.2285], ["Si", 0.5, 0.5, 0.2285], ["Si", 0.6667, 0.8333, 0.2285], ["Si", 0.5, 1.0, 0.2285], ["Si", 0.6667, 0.3333, 0.2285], ["Si", 0.8333, 0.6667, 0.2285], ["Si", 0.8333, 0.1667, 0.2285], ["C", 0.1667, 0.6667, 0.2428], ["C", 0.3333, 0.0, 0.2428], ["C", 0.1667, 0.1667, 0.2428], ["C", 0.3333, 0.5, 0.2428], ["C", 0.5, 0.8333, 0.2428], ["C", 0.5, 0.3333, 0.2428], ["C", 0.6667, 0.6667, 0.2428], ["C", 0.8333, 0.0, 0.2428], ["C", 0.6667, 0.1667, 0.2428], ["C", 0.8333, 0.5, 0.2428], ["C", 0.0, 0.8333, 0.2428], ["C", 0.0, 0.3333, 0.2428], ["H", 0.1667, 0.6667, 0.267], ["H", 0.3333, 0.0, 0.267], ["H", 0.1667, 0.1667, 0.267], ["H", 0.3333, 0.5, 0.267], ["H", 0.5, 0.8333, 0.267], ["H", 0.5, 0.3333, 0.267], ["H", 0.6667, 0.6667, 0.267], ["H", 0.8333, 0.0, 0.267], ["H", 0.6667, 0.1667, 0.267], ["H", 0.8333, 0.5, 0.267], ["H", 0.0, 0.8333, 0.267], ["H", 0.0, 0.3333, 0.267], ["O", 0.7196, 0.7068, 0.8992], ["O", 0.1804, 0.2077, 0.9073], ["Zr", 0.1659, 0.5074, 0.6877], ["O", 0.3354, 0.5251, 0.9077], ["Zr", 0.2431, 0.8583, 0.7416], ["O", 0.0009, 0.1362, 0.7195], ["O", 0.674, 0.3435, 0.9632], ["O", 0.9613, 0.6293, 0.7812], ["O", 0.1477, 0.9935, 0.7158], ["O", 0.0219, 0.6377, 0.8399], ["O", 0.8253, 0.4748, 0.8925], ["Zr", 0.2144, 0.2196, 0.6935], ["O", 0.8412, 0.996, 0.9108], ["N", 0.5571, 0.8633, 0.889], ["Zr", 0.3837, 0.6629, 0.8708], ["O", 0.1356, 0.9307, 0.8334], ["O", 0.8402, 0.6807, 0.6596], ["Zr", 0.0052, 0.1858, 0.9331], ["O", 0.6573, 0.3196, 0.659], ["Zr", 0.6373, 0.7534, 0.8038], ["O", 0.9983, 0.0042, 0.9617], ["O", 0.9955, 0.4226, 0.7209], ["Zr", 0.0619, 0.3192, 0.7516], ["O", 0.338, 0.8161, 0.8511], ["O", 0.1269, 0.9357, 0.775], ["O", 0.8524, 0.8421, 0.7111], ["Zr", 0.8254, 0.0094, 0.6867], ["O", 0.7187, 0.1328, 0.7872], ["N", 0.2226, 0.4617, 0.7824], ["Zr", 0.4903, 0.0208, 0.8695], ["N", 0.2992, 0.6956, 0.7169], ["Zr", 0.8709, 0.1234, 0.8161], ["Zr", 0.762, 0.8816, 0.8707], ["Zr", 0.9794, 0.9653, 0.7502], ["O", 0.5131, 0.5611, 0.7805], ["O", 0.5121, 0.386, 0.8974], ["Zr", 0.1084, 0.5645, 0.8024], ["O", 0.6879, 0.4014, 0.7715], ["Zr", 0.8381, 0.8173, 0.9366], ["Zr", 0.3484, 0.4181, 0.8128], ["O", 0.7211, 0.5255, 0.7189], ["Zr", 0.178, 0.5296, 0.9346], ["O", 0.1558, 0.64, 0.8961], ["O", 0.5173, 0.6018, 0.7234], ["Zr", 0.1525, 0.8079, 0.8727], ["O", 0.3419, 0.1962, 0.9612], ["O", 0.2472, 0.7229, 0.7757], ["Zr", 0.5208, 0.1864, 0.6906], ["Zr", 0.4651, 0.8436, 0.6883], ["Zr", 0.5278, 0.4208, 0.7493], ["O", 0.4201, 0.2839, 0.7134], ["N", 0.3796, 0.2779, 0.7816], ["Zr", 0.6762, 0.5268, 0.8741], ["N", 0.1726, 0.3493, 0.9595], ["N", 0.1782, 0.3406, 0.6626], ["O", 0.4982, 0.5014, 0.9631], ["Zr", 0.6356, 0.9698, 0.9326], ["O", 0.6481, 0.1497, 0.9046], ["O", 0.2329, 0.3948, 0.7217], ["Zr", 0.0201, 0.8222, 0.6868], ["O", 0.8586, 0.2909, 0.8376], ["O", 0.5032, 0.9894, 0.9622], ["N", 0.49, 0.6037, 0.8406], ["O", 0.0303, 0.7054, 0.7221], ["Zr", 0.8723, 0.498, 0.742], ["O", 0.7917, 0.7423, 0.8402], ["Zr", 0.1576, 0.0862, 0.8717], ["O", 0.6574, 0.9562, 0.716], ["O", 0.6935, 0.9401, 0.8304], ["O", 0.6901, 0.4482, 0.8344], ["O", 0.5194, 0.5088, 0.6591], ["Zr", 0.7898, 0.324, 0.9302], ["O", 0.9443, 0.3894, 0.779], ["O", 0.8334, 0.1583, 0.6589], ["O", 0.67, 0.2341, 0.7253], ["Zr", 0.3788, 0.6362, 0.7535], ["O", 0.9558, 0.0661, 0.8518], ["Zr", 0.3161, 0.0928, 0.8032], ["O", 0.5109, 0.1387, 0.8292], ["O", 0.9948, 0.4991, 0.9616], ["O", 0.0053, 0.0032, 0.661], ["N", 0.6586, 0.8271, 0.6635], ["O", 0.8518, 0.6773, 0.9637], ["Zr", 0.3745, 0.3597, 0.9316], ["O", 0.541, 0.8236, 0.7721], ["O", 0.9971, 0.1371, 0.7795], ["O", 0.0209, 0.5117, 0.6592], ["Zr", 0.9915, 0.4522, 0.8706], ["O", 0.3327, 0.6698, 0.6581], ["N", 0.8334, 0.8302, 0.7816], ["Zr", 0.589, 0.0455, 0.7496], ["O", 0.1684, 0.8357, 0.658], ["O", 0.5019, 0.0118, 0.6581], ["Zr", 0.6578, 0.6431, 0.6897], ["O", 0.4067, 0.015, 0.7725], ["O", 0.2711, 0.2266, 0.8371], ["Zr", 0.6974, 0.3013, 0.8098], ["O", 0.0153, 0.8763, 0.8909], ["N", 0.8213, 0.1682, 0.9582], ["O", 0.3336, 0.1673, 0.6605], ["N", 0.9902, 0.347, 0.9089], ["O", 0.1726, 0.4956, 0.8433], ["N", 0.42, 0.9829, 0.7145], ["Zr", 0.9575, 0.7762, 0.8093], ["N", 0.3122, 0.0168, 0.8834], ["O", 0.3188, 0.6744, 0.9638], ["N", 0.6814, 0.8344, 0.9598]]}, "structure_after_r2scan": {"lattice_angstrom": [[9.228, 5.328, 0.0], [-9.228, 5.328, 0.0], [0.0, 0.0, 44.084]], "sites_fractional": [["Si", 0.0023, 0.4995, 0.6222], ["Si", 0.1693, 0.8322, 0.6206], ["Si", 0.0019, 0.9998, 0.6221], ["Si", 0.1678, 0.3323, 0.6233], ["Si", 0.3328, 0.6647, 0.6205], ["Si", 0.3334, 0.1654, 0.6224], ["Si", 0.5019, 0.4985, 0.6219], ["Si", 0.664, 0.8289, 0.6236], ["Si", 0.5015, 0.0013, 0.6206], ["Si", 0.6657, 0.3301, 0.6224], ["Si", 0.8337, 0.6656, 0.6214], ["Si", 0.8339, 0.1657, 0.6218], ["C", 0.1671, 0.6655, 0.6068], ["C", 0.3345, 0.0005, 0.6073], ["C", 0.1673, 0.1657, 0.6083], ["C", 0.3345, 0.4984, 0.6078], ["C", 0.5005, 0.8328, 0.6078], ["C", 0.4997, 0.3313, 0.6078], ["C", 0.6675, 0.666, 0.6076], ["C", 0.8331, 0.997, 0.6085], ["C", 0.6685, 0.1663, 0.6072], ["C", 0.8337, 0.4985, 0.6086], ["C", 0.001, 0.833, 0.6077], ["C", 0.0009, 0.3322, 0.608], ["Si", 0.1666, 0.6663, 0.5643], ["Si", 0.3335, 0.0004, 0.5645], ["Si", 0.1667, 0.1667, 0.565], ["Si", 0.3333, 0.4993, 0.5648], ["Si", 0.5004, 0.8333, 0.5647], ["Si", 0.4997, 0.3328, 0.5649], ["Si", 0.6668, 0.6668, 0.5648], ["Si", 0.8331, 0.999, 0.5651], ["Si", 0.6671, 0.1668, 0.5646], ["Si", 0.8332, 0.4994, 0.5651], ["Si", 0.9999, 0.8334, 0.5646], ["Si", 0.0003, 0.3331, 0.565], ["C", 0.1667, 0.5, 0.5504], ["C", 0.3333, 0.8333, 0.5504], ["C", 0.1667, 1.0, 0.5504], ["C", 0.3333, 0.3333, 0.5504], ["C", 0.5, 0.6667, 0.5504], ["C", 0.5, 0.1667, 0.5504], ["C", 0.6667, 0.5, 0.5504], ["C", 0.8333, 0.8333, 0.5504], ["C", 0.6667, 1.0, 0.5504], ["C", 0.8333, 0.3333, 0.5504], ["C", 0.0, 0.6667, 0.5504], ["C", 0.0, 0.1667, 0.5504], ["Si", 0.1667, 0.5, 0.5074], ["Si", 0.3333, 0.8333, 0.5074], ["Si", 0.1667, 1.0, 0.5074], ["Si", 0.3333, 0.3333, 0.5074], ["Si", 0.5, 0.6667, 0.5074], ["Si", 0.5, 0.1667, 0.5074], ["Si", 0.6667, 0.5, 0.5074], ["Si", 0.8333, 0.8333, 0.5074], ["Si", 0.6667, 1.0, 0.5074], ["Si", 0.8333, 0.3333, 0.5074], ["Si", 0.0, 0.6667, 0.5074], ["Si", 0.0, 0.1667, 0.5074], ["C", 0.1667, 0.6667, 0.4931], ["C", 0.3333, 0.0, 0.4931], ["C", 0.1667, 0.1667, 0.4931], ["C", 0.3333, 0.5, 0.4931], ["C", 0.5, 0.8333, 0.4931], ["C", 0.5, 0.3333, 0.4931], ["C", 0.6667, 0.6667, 0.4931], ["C", 0.8333, 0.0, 0.4931], ["C", 0.6667, 0.1667, 0.4931], ["C", 0.8333, 0.5, 0.4931], ["C", 0.0, 0.8333, 0.4931], ["C", 0.0, 0.3333, 0.4931], ["Si", 0.1667, 0.6667, 0.4503], ["Si", 0.3333, 0.0, 0.4503], ["Si", 0.1667, 0.1667, 0.4503], ["Si", 0.3333, 0.5, 0.4503], ["Si", 0.5, 0.8333, 0.4503], ["Si", 0.5, 0.3333, 0.4503], ["Si", 0.6667, 0.6667, 0.4503], ["Si", 0.8333, 0.0, 0.4503], ["Si", 0.6667, 0.1667, 0.4503], ["Si", 0.8333, 0.5, 0.4503], ["Si", 0.0, 0.8333, 0.4503], ["Si", 0.0, 0.3333, 0.4503], ["C", 1.0, 0.5, 0.4361], ["C", 0.1667, 0.8333, 0.4361], ["C", 0.0, 0.0, 0.4361], ["C", 0.1667, 0.3333, 0.4361], ["C", 0.3333, 0.6667, 0.4361], ["C", 0.3333, 0.1667, 0.4361], ["C", 0.5, 0.5, 0.4361], ["C", 0.6667, 0.8333, 0.4361], ["C", 0.5, 1.0, 0.4361], ["C", 0.6667, 0.3333, 0.4361], ["C", 0.8333, 0.6667, 0.4361], ["C", 0.8333, 0.1667, 0.4361], ["Si", 1.0, 0.5, 0.3932], ["Si", 0.1667, 0.8333, 0.3932], ["Si", 0.0, 0.0, 0.3932], ["Si", 0.1667, 0.3333, 0.3932], ["Si", 0.3333, 0.6667, 0.3932], ["Si", 0.3333, 0.1667, 0.3932], ["Si", 0.5, 0.5, 0.3932], ["Si", 0.6667, 0.8333, 0.3932], ["Si", 0.5, 1.0, 0.3932], ["Si", 0.6667, 0.3333, 0.3932], ["Si", 0.8333, 0.6667, 0.3932], ["Si", 0.8333, 0.1667, 0.3932], ["C", 0.1667, 0.6667, 0.3789], ["C", 0.3333, 0.0, 0.3789], ["C", 0.1667, 0.1667, 0.3789], ["C", 0.3333, 0.5, 0.3789], ["C", 0.5, 0.8333, 0.3789], ["C", 0.5, 0.3333, 0.3789], ["C", 0.6667, 0.6667, 0.3789], ["C", 0.8333, 0.0, 0.3789], ["C", 0.6667, 0.1667, 0.3789], ["C", 0.8333, 0.5, 0.3789], ["C", 0.0, 0.8333, 0.3789], ["C", 0.0, 0.3333, 0.3789], ["H", 0.1667, 0.6667, 0.3546], ["H", 0.3333, 0.0, 0.3546], ["H", 0.1667, 0.1667, 0.3546], ["H", 0.3333, 0.5, 0.3546], ["H", 0.5, 0.8333, 0.3546], ["H", 0.5, 0.3333, 0.3546], ["H", 0.6667, 0.6667, 0.3546], ["H", 0.8333, 0.0, 0.3546], ["H", 0.6667, 0.1667, 0.3546], ["H", 0.8333, 0.5, 0.3546], ["H", 0.0, 0.8333, 0.3546], ["H", 0.0, 0.3333, 0.3546], ["Si", 0.9939, 0.4978, 0.9992], ["Si", 0.1659, 0.8345, 0.0075], ["Si", 0.9998, 0.0044, 0.9993], ["Si", 0.1668, 0.3379, 0.9984], ["Si", 0.334, 0.6694, 0.0002], ["Si", 0.3336, 0.1739, 0.9979], ["Si", 0.4996, 0.5017, 0.9997], ["Si", 0.6677, 0.8317, 0.9986], ["Si", 0.5005, 0.9979, 0.9988], ["Si", 0.6636, 0.3339, 0.0], ["Si", 0.8321, 0.6639, 0.0005], ["Si", 0.8279, 0.1663, 0.9977], ["C", 0.1635, 0.6658, 0.0142], ["C", 0.3339, 0.0033, 0.0124], ["C", 0.1663, 0.1693, 0.0132], ["C", 0.3328, 0.5024, 0.0141], ["C", 0.5008, 0.8333, 0.014], ["C", 0.4987, 0.3345, 0.0143], ["C", 0.6672, 0.6665, 0.0141], ["C", 0.8325, 0.0015, 0.0135], ["C", 0.6635, 0.1664, 0.0137], ["C", 0.8318, 0.4994, 0.0145], ["C", 0.999, 0.8357, 0.014], ["C", 0.9974, 0.3333, 0.0131], ["Si", 0.1657, 0.6655, 0.0578], ["Si", 0.3343, 0.0015, 0.0572], ["Si", 0.1665, 0.1679, 0.0564], ["Si", 0.3334, 0.5002, 0.0567], ["Si", 0.5011, 0.8332, 0.0567], ["Si", 0.4995, 0.3337, 0.0567], ["Si", 0.6662, 0.6662, 0.0568], ["Si", 0.8331, 0.001, 0.0563], ["Si", 0.6666, 0.1663, 0.0565], ["Si", 0.8325, 0.4991, 0.0571], ["Si", 0.9992, 0.8339, 0.0578], ["Si", 0.9989, 0.3325, 0.0562], ["C", 0.1667, 0.5, 0.0713], ["C", 0.3333, 0.8333, 0.0713], ["C", 0.1667, 1.0, 0.0713], ["C", 0.3333, 0.3333, 0.0713], ["C", 0.5, 0.6667, 0.0713], ["C", 0.5, 0.1667, 0.0713], ["C", 0.6667, 0.5, 0.0713], ["C", 0.8333, 0.8333, 0.0713], ["C", 0.6667, 1.0, 0.0713], ["C", 0.8333, 0.3333, 0.0713], ["C", 0.0, 0.6667, 0.0713], ["C", 0.0, 0.1667, 0.0713], ["Si", 0.1667, 0.5, 0.1142], ["Si", 0.3333, 0.8333, 0.1142], ["Si", 0.1667, 1.0, 0.1142], ["Si", 0.3333, 0.3333, 0.1142], ["Si", 0.5, 0.6667, 0.1142], ["Si", 0.5, 0.1667, 0.1142], ["Si", 0.6667, 0.5, 0.1142], ["Si", 0.8333, 0.8333, 0.1142], ["Si", 0.6667, 1.0, 0.1142], ["Si", 0.8333, 0.3333, 0.1142], ["Si", 0.0, 0.6667, 0.1142], ["Si", 0.0, 0.1667, 0.1142], ["C", 0.1667, 0.6667, 0.1285], ["C", 0.3333, 0.0, 0.1285], ["C", 0.1667, 0.1667, 0.1285], ["C", 0.3333, 0.5, 0.1285], ["C", 0.5, 0.8333, 0.1285], ["C", 0.5, 0.3333, 0.1285], ["C", 0.6667, 0.6667, 0.1285], ["C", 0.8333, 0.0, 0.1285], ["C", 0.6667, 0.1667, 0.1285], ["C", 0.8333, 0.5, 0.1285], ["C", 0.0, 0.8333, 0.1285], ["C", 0.0, 0.3333, 0.1285], ["Si", 0.1667, 0.6667, 0.1714], ["Si", 0.3333, 0.0, 0.1714], ["Si", 0.1667, 0.1667, 0.1714], ["Si", 0.3333, 0.5, 0.1714], ["Si", 0.5, 0.8333, 0.1714], ["Si", 0.5, 0.3333, 0.1714], ["Si", 0.6667, 0.6667, 0.1714], ["Si", 0.8333, 0.0, 0.1714], ["Si", 0.6667, 0.1667, 0.1714], ["Si", 0.8333, 0.5, 0.1714], ["Si", 0.0, 0.8333, 0.1714], ["Si", 0.0, 0.3333, 0.1714], ["C", 1.0, 0.5, 0.1855], ["C", 0.1667, 0.8333, 0.1855], ["C", 0.0, 0.0, 0.1855], ["C", 0.1667, 0.3333, 0.1855], ["C", 0.3333, 0.6667, 0.1855], ["C", 0.3333, 0.1667, 0.1855], ["C", 0.5, 0.5, 0.1855], ["C", 0.6667, 0.8333, 0.1855], ["C", 0.5, 1.0, 0.1855], ["C", 0.6667, 0.3333, 0.1855], ["C", 0.8333, 0.6667, 0.1855], ["C", 0.8333, 0.1667, 0.1855], ["Si", 1.0, 0.5, 0.2285], ["Si", 0.1667, 0.8333, 0.2285], ["Si", 0.0, 0.0, 0.2285], ["Si", 0.1667, 0.3333, 0.2285], ["Si", 0.3333, 0.6667, 0.2285], ["Si", 0.3333, 0.1667, 0.2285], ["Si", 0.5, 0.5, 0.2285], ["Si", 0.6667, 0.8333, 0.2285], ["Si", 0.5, 1.0, 0.2285], ["Si", 0.6667, 0.3333, 0.2285], ["Si", 0.8333, 0.6667, 0.2285], ["Si", 0.8333, 0.1667, 0.2285], ["C", 0.1667, 0.6667, 0.2428], ["C", 0.3333, 0.0, 0.2428], ["C", 0.1667, 0.1667, 0.2428], ["C", 0.3333, 0.5, 0.2428], ["C", 0.5, 0.8333, 0.2428], ["C", 0.5, 0.3333, 0.2428], ["C", 0.6667, 0.6667, 0.2428], ["C", 0.8333, 0.0, 0.2428], ["C", 0.6667, 0.1667, 0.2428], ["C", 0.8333, 0.5, 0.2428], ["C", 0.0, 0.8333, 0.2428], ["C", 0.0, 0.3333, 0.2428], ["H", 0.1667, 0.6667, 0.267], ["H", 0.3333, 0.0, 0.267], ["H", 0.1667, 0.1667, 0.267], ["H", 0.3333, 0.5, 0.267], ["H", 0.5, 0.8333, 0.267], ["H", 0.5, 0.3333, 0.267], ["H", 0.6667, 0.6667, 0.267], ["H", 0.8333, 0.0, 0.267], ["H", 0.6667, 0.1667, 0.267], ["H", 0.8333, 0.5, 0.267], ["H", 0.0, 0.8333, 0.267], ["H", 0.0, 0.3333, 0.267], ["O", 0.7148, 0.7023, 0.899], ["O", 0.1748, 0.2021, 0.9072], ["Zr", 0.162, 0.4997, 0.6875], ["O", 0.3283, 0.5204, 0.9079], ["Zr", 0.2378, 0.8446, 0.7414], ["O", 0.9984, 0.1261, 0.7191], ["O", 0.6704, 0.3403, 0.9632], ["O", 0.959, 0.6153, 0.7807], ["O", 0.1426, 0.9814, 0.716], ["O", 0.0138, 0.6286, 0.8398], ["O", 0.8155, 0.4659, 0.8922], ["Zr", 0.2112, 0.2118, 0.6931], ["O", 0.8352, 0.9913, 0.9108], ["N", 0.5536, 0.8575, 0.8887], ["Zr", 0.3775, 0.6541, 0.8707], ["O", 0.1258, 0.9202, 0.8338], ["O", 0.8379, 0.6752, 0.6593], ["Zr", 0.9999, 0.1819, 0.9331], ["O", 0.6531, 0.3143, 0.6591], ["Zr", 0.6346, 0.743, 0.8035], ["O", 0.9952, 0.9999, 0.9616], ["O", 0.9927, 0.4111, 0.7206], ["Zr", 0.0568, 0.3055, 0.7514], ["O", 0.3305, 0.8091, 0.852], ["O", 0.1176, 0.9212, 0.7754], ["O", 0.8475, 0.8322, 0.7101], ["Zr", 0.8237, 0.0043, 0.6863], ["O", 0.7064, 0.125, 0.7878], ["N", 0.2175, 0.4458, 0.783], ["Zr", 0.4823, 0.0135, 0.87], ["N", 0.2978, 0.6875, 0.717], ["Zr", 0.8631, 0.1197, 0.8157], ["Zr", 0.7583, 0.8772, 0.8703], ["Zr", 0.9707, 0.9496, 0.7501], ["O", 0.5074, 0.5498, 0.7805], ["O", 0.5043, 0.3812, 0.8976], ["Zr", 0.1014, 0.5482, 0.8022], ["O", 0.6882, 0.3978, 0.7713], ["Zr", 0.8358, 0.8131, 0.9362], ["Zr", 0.3484, 0.4061, 0.8128], ["O", 0.717, 0.5144, 0.7183], ["Zr", 0.1723, 0.5275, 0.9348], ["O", 0.1449, 0.6329, 0.8967], ["O", 0.5154, 0.5926, 0.7232], ["Zr", 0.1446, 0.8007, 0.8727], ["O", 0.3383, 0.1913, 0.9613], ["O", 0.2417, 0.7058, 0.7756], ["Zr", 0.5173, 0.1777, 0.6905], ["Zr", 0.4639, 0.8361, 0.6882], ["Zr", 0.5261, 0.4118, 0.7489], ["O", 0.4144, 0.2733, 0.7136], ["N", 0.3858, 0.2675, 0.7825], ["Zr", 0.667, 0.5208, 0.874], ["N", 0.1688, 0.3454, 0.9592], ["N", 0.1751, 0.3347, 0.6625], ["O", 0.4949, 0.498, 0.9629], ["Zr", 0.6306, 0.9632, 0.9327], ["O", 0.6406, 0.1432, 0.9051], ["O", 0.2306, 0.3857, 0.7219], ["Zr", 0.018, 0.814, 0.6865], ["O", 0.8481, 0.2879, 0.8372], ["O", 0.4999, 0.9853, 0.9622], ["N", 0.4861, 0.5956, 0.8409], ["O", 0.0258, 0.6933, 0.7213], ["Zr", 0.8683, 0.4861, 0.7415], ["O", 0.7883, 0.7373, 0.8396], ["Zr", 0.1499, 0.0796, 0.8717], ["O", 0.658, 0.9537, 0.7158], ["O", 0.69, 0.9317, 0.8292], ["O", 0.6683, 0.4374, 0.8339], ["O", 0.5169, 0.5045, 0.6589], ["Zr", 0.7824, 0.3179, 0.9302], ["O", 0.9405, 0.3735, 0.7785], ["O", 0.831, 0.1535, 0.6589], ["O", 0.6618, 0.2242, 0.7258], ["Zr", 0.3733, 0.6228, 0.7537], ["O", 0.9482, 0.0644, 0.852], ["Zr", 0.3084, 0.077, 0.8036], ["O", 0.5007, 0.1258, 0.8295], ["O", 0.9925, 0.4979, 0.9618], ["O", 0.005, 0.9993, 0.6608], ["N", 0.6556, 0.8221, 0.6634], ["O", 0.8496, 0.6757, 0.9637], ["Zr", 0.3674, 0.3536, 0.9322], ["O", 0.5367, 0.8126, 0.7713], ["O", 0.9821, 0.12, 0.7789], ["O", 0.0194, 0.507, 0.6591], ["Zr", 0.9827, 0.4446, 0.8704], ["O", 0.3289, 0.6646, 0.658], ["N", 0.8237, 0.8055, 0.7798], ["Zr", 0.5817, 0.033, 0.7502], ["O", 0.1669, 0.8315, 0.6578], ["O", 0.4999, 0.0053, 0.6582], ["Zr", 0.6557, 0.6352, 0.6897], ["O", 0.3962, 0.9965, 0.773], ["O", 0.261, 0.2138, 0.8363], ["Zr", 0.6827, 0.2926, 0.8098], ["O", 0.007, 0.8713, 0.891], ["N", 0.8171, 0.1642, 0.9581], ["O", 0.3311, 0.162, 0.6603], ["N", 0.9836, 0.3411, 0.909], ["O", 0.1655, 0.489, 0.8441], ["N", 0.4153, 0.9727, 0.7145], ["Zr", 0.9527, 0.7625, 0.8089], ["N", 0.3035, 0.0102, 0.8835], ["O", 0.315, 0.6706, 0.9637], ["N", 0.6793, 0.8312, 0.9598]]}, "definitions": "The barrier for holes is the channel's valence edge less the insulator's, and that for electrons is the insulator's conduction edge less the channel's. By our own rule, the glass's valence edge passes over one filled level for every 20 anions, which in oxides usually puts it 0.2 to 0.7 eV under the highest, and with nitrogen can put it further. Its conduction edge passes over up to as many empty levels that are spread over fewer than ten atoms.", "run_times": ["r²SCAN and HSE06 on the channel's crystal (8 atoms): 8 s on 16 vCPUs (Intel Xeon).", "melt, quench and vibrations of the glass with PET-MAD, 6 runs (101 atoms): 2,112 to 2,162 s each on 4 vCPUs (AMD EPYC).", "r²SCAN relaxation of the glass in the DFT code, 6 runs (101 atoms): 88 to 740 s each on 16 vCPUs (AMD EPYC).", "levels of the glass in the DFT code, once with HSE06 and twice with dielectric-dependent PBE0, 6 runs (101 atoms): 194 to 850 s each on 16 vCPUs (AMD EPYC, Intel Xeon).", "melt and quench of the insulator on the channel with PET-MAD, 10 runs (275 atoms): 688 to 2,676 s each on 16 vCPUs (AMD EPYC, Intel Xeon).", "r²SCAN relaxation of the stack in the DFT code, 10 runs (371 atoms): 179 to 554 s each on 16 vCPUs (AMD EPYC, Intel Xeon)."]}